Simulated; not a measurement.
{"title": "Ni dissolved in Re", "series": ["Guests in Re, on the host's site", "Ni in elemental metals, on the host's site"], "method": "Plane-wave PAW DFT in our DFT code, in a neutral periodic cell of the ideal crystal, of fixed size, at 0 K, with no zero-point energy or spin–orbit coupling. The learned potential PET-OMat-S 1.0 proposed starting structures, and gives none of the values. r²SCAN relaxed them with quicker settings: a 2×2×2 k-mesh, a smearing of 0.2 eV, coarser grids, larger cores for a host's late metals, and plane waves that fade out around 390 eV. r²SCAN's energies are single points at those structures, on a 6×6×5 mesh (interpolated from a coarser one) with that cutoff at 510 eV and a search for lower electronic and magnetic states, and are extrapolated from a smearing of 0.1 eV to none. PBEsol, RPBE and optB86b-vdW gave single points on the coarse mesh, with spin only where r²SCAN has moments and with those structures stretched to each one's own lattice, and take r²SCAN's correction for the mesh. As a second code, VASP repeated r²SCAN's single points on the coarse mesh, at 600 eV and with its own PAW datasets, and takes the same correction. It's left out where its run seems to have lost the guest's moment, or didn't converge.", "definitions": "A solution energy is that of putting one guest atom in the crystal, and is positive where that costs energy. The guest comes from face-centred cubic Ni, whose atoms' moments, in μB, are 0.7 in r²SCAN, 0.6 in PBEsol, 0.7 in RPBE and 0.6 in optB86b-vdW. A removed host atom joins the host. A relaxation volume is by how much the defect would swell the crystal at a fixed shape (which the bulk modulus also assumes), from the cell's pressure. The strain energy is roughly what that swelling would take off the solution energy, and hasn't been taken off. A route's highest saddle includes the making of any vacancy, and so is its activation energy in equilibrium, along its easiest direction. Routes and sites that aren't listed aren't compared, and may be lower.", "known_errors": "These solution energies haven't been checked against measurements. In metals, solutes' activation energies by vacancies were on average 6% off the measured ones, and their differences 74%. That misses our mark for the differences. In tests, a final mesh 1.6 times as dense moved 9 solution energies by 0.03 eV on average (0.9% of their size, and 0.06 eV at most). Cells of twice the size moved 15 solution energies by 0.05 eV on average (1.4% of their size, and 0.19 eV at most). VASP in our DFT code's place moved 9 solution energies by 0.01 eV on average (0.3% of their size, and 0.03 eV at most).", "host": {"name": "Re", "structure": "hexagonal close-packed", "space_group": "P6_3/mmc (194)", "r²SCAN lattice constants, Å": [2.759, 2.759, 4.46], "r²SCAN bulk modulus, GPa": 387, "supercell": "96 sites, at least 11.04 Å from their images"}, "sites": {"on the Re site": {"solution energy, eV": {"r²SCAN": 0.02, "PBEsol": 0.03, "RPBE": 0.01, "optB86b-vdW": 0.04}, "agreement": "r²SCAN, PBEsol, RPBE and optB86b-vdW put it from 0.01 to 0.04 eV.", "in r²SCAN": {"guest's nearest atoms' distances, Å": {"Re": [2.7, 2.7, 2.7, 2.7, 2.71, 2.71, 2.72, 2.72, 2.73, 2.73, 2.73, 2.73]}, "guest's Bader charge, e": -0.18, "guest's Bader volume, Å³": 11.1, "guest's moment, μB": 0.0, "relaxation volume, Å³": -3.7, "those distances in the perfect crystal, Å": {"Re": [2.74, 2.74, 2.74, 2.74, 2.74, 2.74, 2.76, 2.76, 2.76, 2.76, 2.76, 2.76]}, "guest's distance from the site, Å": 0.0, "largest move of a host atom, Å": 0.07, "strain energy of the fixed cell, eV": 0.01, "atoms around the guest (x y z from it, Å)": "Re 0.01 1.57 -2.20; Re -1.36 -0.79 -2.20; Re -1.36 -0.79 2.20; Re 0.01 1.57 2.20; Re 1.36 -0.79 -2.20; Re 1.36 -0.79 2.20; Re -1.38 -2.35 0.00; Re 1.35 2.37 0.00; Re -1.35 2.37 0.00; Re -2.73 -0.02 0.00; Re 1.38 -2.35 0.00; Re 2.73 -0.02 0.00"}}}, "compared": {"each route's highest saddle over the guest on its lowest site, eV": {"by vacancies": {"r²SCAN": 5.09, "PBEsol": 5.34, "RPBE": 4.84, "optB86b-vdW": 5.1}}}, "run_times": ["r²SCAN relaxation of the perfect supercell, in our DFT code (96 atoms): 49 s on 16 vCPUs (AMD EPYC).", "r²SCAN single points at the full cutoff, on the fine mesh with a search for lower electronic states, and on the coarse mesh, in our DFT code, 2 runs (96 atoms): 937 to 1,118 s each on 16 vCPUs (AMD EPYC).", "single points in PBEsol, RPBE, optB86b-vdW, in our DFT code, 2 runs (96 atoms): 229 to 267 s each on 8 vCPUs (AMD EPYC).", "relaxations of a reference crystal or molecule in each functional, in our DFT code, 4 runs (1 to 2 atoms): 7 to 18 s each on 8 vCPUs (AMD EPYC).", "a search for single sites' forms with the learned potential PET-OMat-S 1.0, which only proposes structures (96 atoms): 33 s on 4 vCPUs (AMD EPYC).", "r²SCAN relaxations of one site, in our DFT code (96 atoms): 137 s on 8 vCPUs (AMD EPYC)."]}